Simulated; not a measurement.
{"material": "amorphous SiO₂/largely crystalline HfO₂ with an oxide layer of 50% Be and 50% La, at 3.6×10¹⁴ cations/cm²", "family": "thinner and thicker dipole layers between amorphous silica and largely crystalline hafnia", "design": {"dopant": "La", "codopant": "Be", "share": 50, "cations": 4}, "added_cations_1e14_per_cm2": {"Be": 1.81, "La": 1.81}, "method": "Learned potentials made this structure. NEP89 quenched the two films, and PET-MAD relaxed them, and then, with every mass set to 25 u, melted the middle of the stack at 5000 K, held it at 3200 K for 4.5 ps, cooled it to 1400 K in 9 ps and then to 100 K, and relaxed it. r²SCAN at 500 eV (PAW, Γ point, dipole correction) then relaxed it for up to 12 steps, towards 0.12 eV/Å. Atoms tagged 0 stayed where the potentials put them, and those tagged 2 moved as one body. The undoped stacks' and crystalline oxides' values were calculated beforehand in the DFT code, with the same PAW files. A threshold shift is the vacuum step of a blank, which is the same stack with a layer of HfO₂, less this stack's. The blank's layer has as many cations as this one. What HSE06 adds to the blank is taken from a blank with eight. No cell was tested for whether bonds still join the silica to the hafnia.", "check_against_measurements": "At this dose the method failed its check. With La, Al and Y, mean shifts from the blank were 0.165 V off, where predicting no shift gives 0.166, though the three came out in the measured order. From the stack with no layer, which wasn't the check's zero, they were 0.05 V off. The measured values were interpolated or scaled from other doses, and the other elements and quantities are unchecked at this one. No measured shift was compared for Be. Measured with La alone, in other stacks: −55 mV for each 10¹⁴/cm² (Suarez-Segovia et al., IEEE Electron Device Letters), and −0.35 V from a cap of unknown dose (Sato et al., VLSI Symposium 2008).", "limits": "There is no silicon channel, gate metal or fixed charge, and the layer was put at the interface by hand. The potentials have no explicit long-range electrostatics. PET-MAD's energies favour large dipoles more than r²SCAN's do, so it probably exaggerates differences between layers. The slab's free faces can set its gap. The melt's height is fixed by an assumed volume for each oxide, which the added thickness mostly repeats.", "note": "This is one small glass. Its step scatters from glass to glass by 0.6 to 1.2 V, depending on the layer, so only the mean of many is a prediction. A state's shares are as the DFT code divides it among the atoms, and another division would give other shares.", "zero_of_the_shifts": "The blank only adds HfO₂ to HfO₂, which should shift nothing, yet its vacuum step lies 0.21 ± 0.05 V from that of the stack with no layer, for an unknown cause. So the zero of these shifts is unsure by about that much, and those from the blank were mostly more negative than the measured ones.", "threshold_shift_of_all_cells_V": {"mean": -0.301, "standard_error": 0.077, "cells": 127, "mean_from_the_stack_with_no_layer": -0.089}, "r2SCAN": {"vacuum_step_hafnia_less_silica_eV": -1.379, "slab_gap_eV": 4.37, "highest_filled_state_shares": {"O": 0.95, "Si": 0.01, "Hf": 0.03, "La": 0.01, "Be": 0.0}, "lowest_empty_state_shares": {"O": 0.39, "Si": 0.0, "Hf": 0.6, "La": 0.0, "Be": 0.0}, "threshold_shift_V": -0.259, "largest_force_left_eV_per_angstrom": 0.074, "dopants": {"Be": {"effective_coordination_number": 3.33, "oxygen_bond_angstrom": 1.624, "share_of_its_oxygens_on_Si": 0.29, "share_of_its_oxygens_on_Hf": 0.71}, "La": {"effective_coordination_number": 4.71, "oxygen_bond_angstrom": 2.374, "share_of_its_oxygens_on_Si": 0.6, "share_of_its_oxygens_on_Hf": 0.5}}, "Si_O_Si_bridges": 43, "oxygens_on_one_Si": 10, "O_O_bonds": 0}, "HSE06_on_that_structure": {"vacuum_step_hafnia_less_silica_eV": -1.503, "slab_gap_eV": 5.409}, "structure_from_the_learned_potentials": {"cell_angstrom": [10.5, 10.5, 28.0], "elements": "O O Si O Si O Si O O O O Si O Si O O Si O O O O O O Si O O O O Si O O O Si Si Si O O Si O O Si O Si O O Si Si O O Si O Si Si O Si Si O O O O O O O O O O O Si O O Si Si O O Hf Hf O O O Hf Hf O O O O Hf Hf O Hf O Hf Hf O O O O O O O Hf Hf O O O O O O O O O Hf Hf O O O Hf Hf O O Hf O Hf O O O O Hf O Hf Hf O Hf Hf O O O O O Hf O Hf O O O O La O O Be O Be La O", "tags": "000011001110110101010000001100001000010110110011101011110100011001001010111221221112122122212111212211112111122112121222212221112221122212121221111111111", "positions_angstrom": [[2.664, 7.051, 7.703], [5.564, 3.476, 8.175], [6.219, 0.589, 7.205], [2.446, 10.055, 9.115], [5.445, 2.86, 11.668], [6.148, 1.601, 10.9], [6.163, 3.412, 6.674], [1.375, 8.033, 5.67], [2.054, 9.334, 14.774], [6.325, 4.179, 12.164], [6.993, 6.156, 10.361], [8.824, 4.387, 7.492], [3.845, 7.018, 10.138], [3.478, 1.431, 13.353], [7.292, 1.156, 8.317], [5.022, 5.308, 16.721], [5.41, 6.345, 6.181], [1.465, 7.973, 10.34], [6.736, 7.254, 5.871], [8.679, 1.198, 10.413], [0.376, 8.959, 7.922], [8.032, 5.595, 8.172], [9.531, 3.603, 8.732], [0.558, 3.048, 8.754], [3.46, 4.846, 8.753], [6.916, 9.828, 6.47], [8.808, 5.077, 11.918], [7.46, 3.505, 10.026], [0.179, 8.973, 6.324], [4.008, 6.889, 5.487], [3.392, 2.081, 8.775], [5.607, 4.732, 5.857], [1.248, 2.591, 11.827], [7.649, 8.38, 6.662], [3.836, 6.4, 8.63], [9.908, 4.815, 6.352], [5.872, 1.86, 6.208], [9.712, 0.471, 11.373], [5.21, 6.528, 7.779], [0.121, 10.065, 10.399], [8.923, 9.87, 14.124], [7.77, 8.082, 8.272], [2.702, 7.382, 11.251], [9.4, 7.152, 9.969], [9.162, 8.438, 6.024], [3.307, 0.58, 8.152], [8.046, 6.805, 9.235], [8.978, 10.052, 12.486], [10.114, 0.12, 14.895], [0.934, 4.253, 6.246], [2.552, 1.58, 12.034], [4.21, 3.451, 9.038], [7.38, 1.881, 9.816], [4.101, 10.446, 13.668], [1.06, 9.248, 9.373], [3.384, 8.974, 13.844], [0.987, 2.714, 5.624], [4.406, 3.513, 10.638], [1.383, 4.032, 7.776], [1.86, 5.415, 5.613], [4.829, 0.07, 7.901], [1.133, 2.966, 10.239], [1.228, 3.844, 12.764], [2.594, 0.757, 6.697], [7.766, 3.491, 6.693], [0.019, 1.588, 12.186], [0.278, 0.039, 5.817], [2.464, 6.873, 6.083], [3.252, 8.514, 12.287], [0.528, 1.597, 8.006], [7.495, 4.758, 11.099], [1.073, 1.298, 6.476], [0.359, 2.231, 16.575], [2.767, 3.418, 17.645], [9.272, 5.28, 18.412], [2.597, 8.675, 22.093], [1.126, 8.678, 20.699], [5.32, 1.507, 16.915], [9.097, 8.686, 20.492], [2.599, 1.673, 22.092], [9.763, 8.688, 18.259], [0.266, 8.106, 16.555], [10.443, 6.875, 18.954], [1.451, 10.426, 22.513], [7.524, 10.371, 14.788], [2.598, 5.171, 22.09], [0.015, 3.424, 20.977], [4.738, 10.333, 18.917], [7.852, 5.176, 22.077], [3.896, 6.924, 22.462], [5.261, 6.925, 20.987], [3.828, 1.563, 18.269], [3.895, 10.424, 22.468], [7.39, 4.931, 17.93], [8.45, 7.229, 17.497], [6.074, 8.743, 16.798], [9.098, 1.675, 20.495], [7.316, 6.312, 15.334], [1.13, 5.174, 20.694], [5.259, 10.425, 20.989], [6.341, 3.382, 17.066], [9.098, 8.243, 14.175], [8.449, 10.129, 17.642], [2.589, 4.83, 14.748], [3.843, 8.679, 20.507], [0.257, 6.024, 14.23], [6.221, 3.552, 15.178], [5.025, 3.446, 18.792], [7.856, 2.083, 17.327], [6.373, 8.676, 20.693], [5.262, 3.424, 20.986], [1.495, 4.161, 16.268], [10.135, 3.461, 18.859], [6.375, 1.673, 20.7], [10.168, 5.092, 16.617], [0.016, 6.926, 20.975], [6.801, 0.034, 16.601], [9.148, 6.928, 22.445], [6.705, 10.423, 22.511], [7.85, 8.677, 22.078], [9.101, 5.177, 20.492], [3.836, 5.176, 18.358], [1.451, 3.425, 22.513], [9.146, 10.428, 22.455], [3.847, 1.672, 20.506], [3.871, 7.71, 14.772], [1.376, 0.674, 15.653], [2.449, 0.595, 17.304], [7.853, 1.674, 22.082], [0.013, 10.428, 20.98], [3.895, 3.421, 22.462], [6.461, 6.842, 17.136], [9.614, 1.64, 18.122], [6.375, 5.176, 20.692], [6.706, 3.429, 22.508], [1.454, 6.923, 22.508], [5.125, 6.763, 18.837], [9.146, 3.427, 22.448], [2.282, 7.699, 16.27], [3.847, 5.171, 20.506], [9.344, 6.728, 15.467], [1.129, 1.676, 20.698], [6.707, 6.927, 22.506], [0.099, 10.468, 18.843], [3.057, 8.443, 17.785], [5.065, 5.103, 14.303], [2.023, 6.258, 12.18], [2.253, 5.874, 17.236], [3.91, 9.005, 18.91], [2.58, 1.858, 14.644], [1.582, 5.181, 13.463], [10.069, 6.952, 12.056], [4.722, 2.46, 13.07]]}, "structure_after_r2SCAN": {"cell_angstrom": [10.5, 10.5, 28.0], "elements": "O O Si O Si O Si O O O O Si O Si O O Si O O O O O O Si O O O O Si O O O Si Si Si O O Si O O Si O Si O O Si Si O O Si O Si Si O Si Si O O O O O O O O O O O Si O O Si Si O O Hf Hf O O O Hf Hf O O O O Hf Hf O Hf O Hf Hf O O O O O O O Hf Hf O O O O O O O O O Hf Hf O O O Hf Hf O O Hf O Hf O O O O Hf O Hf Hf O Hf Hf O O O O O Hf O Hf O O O O La O O Be O Be La O", "tags": "000011001110110101010000001100001000010110110011101011110100011001001010111221221112122122212111212211112111122112121222212221112221122212121221111111111", "positions_angstrom": [[2.664, 7.051, 7.703], [5.564, 3.476, 8.175], [6.219, 0.589, 7.205], [2.446, 10.055, 9.115], [5.493, 2.808, 11.613], [6.151, 1.535, 10.853], [6.163, 3.412, 6.674], [1.375, 8.033, 5.67], [2.287, 8.963, 14.679], [6.451, 4.084, 12.068], [7.076, 6.124, 10.37], [8.824, 4.387, 7.492], [3.96, 7.04, 10.1], [3.581, 1.374, 13.311], [7.292, 1.156, 8.317], [5.411, 4.912, 16.53], [5.41, 6.345, 6.181], [1.538, 7.934, 10.282], [6.736, 7.254, 5.871], [8.682, 1.117, 10.474], [0.376, 8.959, 7.922], [8.032, 5.595, 8.172], [9.531, 3.603, 8.732], [0.558, 3.048, 8.754], [3.46, 4.846, 8.753], [6.916, 9.828, 6.47], [8.961, 4.954, 11.764], [7.487, 3.433, 9.944], [0.179, 8.973, 6.324], [4.008, 6.889, 5.487], [3.392, 2.081, 8.775], [5.607, 4.732, 5.857], [1.366, 2.504, 11.801], [7.649, 8.38, 6.662], [3.836, 6.4, 8.63], [9.908, 4.815, 6.352], [5.872, 1.86, 6.208], [9.766, 0.42, 11.412], [5.21, 6.528, 7.779], [0.147, 10.008, 10.416], [9.125, 9.625, 14.156], [7.77, 8.082, 8.272], [2.803, 7.384, 11.182], [9.472, 7.145, 9.868], [9.162, 8.438, 6.024], [3.307, 0.58, 8.152], [8.079, 6.807, 9.217], [9.119, 9.961, 12.541], [10.374, -0.232, 14.939], [0.934, 4.253, 6.246], [2.634, 1.433, 11.997], [4.21, 3.451, 9.038], [7.414, 1.809, 9.817], [4.181, 10.392, 13.671], [1.08, 9.225, 9.361], [3.619, 8.834, 13.728], [0.987, 2.714, 5.624], [4.437, 3.501, 10.635], [1.383, 4.032, 7.776], [1.86, 5.415, 5.613], [4.829, 0.07, 7.901], [1.161, 2.947, 10.236], [1.56, 3.712, 12.784], [2.594, 0.757, 6.697], [7.766, 3.491, 6.693], [0.094, 1.561, 12.179], [0.278, 0.039, 5.817], [2.464, 6.873, 6.083], [3.373, 8.543, 12.154], [0.528, 1.597, 8.006], [7.608, 4.682, 11.001], [1.073, 1.298, 6.476], [0.712, 1.823, 16.478], [3.228, 2.959, 17.387], [9.742, 4.82, 18.147], [3.1, 8.219, 21.832], [1.629, 8.222, 20.438], [5.646, 1.158, 16.63], [9.6, 8.23, 20.231], [3.102, 1.217, 21.831], [10.195, 8.245, 18.046], [0.666, 7.617, 16.331], [10.892, 6.423, 18.708], [1.954, 9.97, 22.252], [7.751, 10.061, 14.878], [3.101, 4.715, 21.829], [0.517, 2.968, 20.716], [5.314, 9.873, 18.579], [8.354, 4.721, 21.816], [4.399, 6.468, 22.202], [5.764, 6.47, 20.726], [4.241, 1.163, 18.038], [4.397, 9.968, 22.207], [7.856, 4.464, 17.669], [8.861, 6.794, 17.334], [6.432, 8.243, 16.674], [9.6, 1.22, 20.234], [7.624, 5.989, 15.143], [1.632, 4.718, 20.433], [5.761, 9.969, 20.729], [6.755, 2.963, 16.776], [9.297, 7.997, 14.091], [8.758, 9.671, 17.669], [2.79, 5.052, 14.7], [4.346, 8.223, 20.246], [0.417, 5.827, 13.926], [6.692, 3.283, 14.913], [5.474, 3.01, 18.562], [8.188, 1.615, 17.186], [6.876, 8.22, 20.433], [5.765, 2.968, 20.726], [1.909, 3.739, 16.034], [10.577, 3.018, 18.636], [6.878, 1.218, 20.439], [10.59, 4.664, 16.321], [0.519, 6.47, 20.715], [7.043, -0.414, 16.711], [9.651, 6.473, 22.184], [7.208, 9.967, 22.251], [8.353, 8.221, 21.818], [9.604, 4.721, 20.231], [4.234, 4.717, 18.15], [1.954, 2.97, 22.253], [9.649, 9.972, 22.194], [4.35, 1.216, 20.245], [4.27, 7.543, 14.484], [1.702, 0.318, 15.564], [2.873, 0.148, 17.124], [8.355, 1.218, 21.822], [0.516, 9.972, 20.719], [4.398, 2.965, 22.202], [6.886, 6.394, 17.026], [9.949, 1.176, 17.967], [6.878, 4.721, 20.432], [7.209, 2.973, 22.247], [1.956, 6.467, 22.247], [5.559, 6.334, 18.643], [9.648, 2.971, 22.187], [2.681, 7.114, 15.957], [4.35, 4.715, 20.246], [9.672, 6.412, 15.286], [1.632, 1.22, 20.437], [7.21, 6.471, 22.246], [0.56, 10.022, 18.572], [3.558, 7.891, 17.445], [5.594, 5.018, 14.175], [2.172, 6.218, 12.075], [2.588, 5.367, 17.185], [4.453, 8.483, 18.554], [2.708, 1.831, 14.635], [1.798, 5.152, 13.32], [10.195, 6.904, 11.926], [4.796, 2.423, 13.029]]}, "run_times": ["melt and quench of 2 cells with the learned potential PET-MAD, 64 runs (153 atoms): 1,815 to 4,744 s each on 4 vCPUs (AMD EPYC, Intel Xeon).", "r²SCAN relaxation, 127 runs (153 atoms): 96 to 649 s each on 16 vCPUs (AMD EPYC, Intel Xeon).", "HSE06 single point, 4 runs (153 atoms): 370 to 755 s each on 16 vCPUs (AMD EPYC, Intel Xeon)."]}